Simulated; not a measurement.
{"formula": "TaAgZn2", "space_group": "P4/mmm", "property": "electric field gradients and quadrupole couplings", "method": {"name": "r²SCAN", "program": "dft", "known_error": "In our tests on 74 crystals, 83 quadrupole couplings of various elements lay typically 10% from the measured ones, and within 25% four times in five, though small ones can be far off."}, "notes": ["The gradients are for atoms at rest. Vzz is the tensor's principal value of largest size. A coupling is the size of eQVzz/h, for the isotope's tabulated quadrupole moment Q (Stone, IAEA, INDC(NDS)-0833, 2021).", "Spin–orbit coupling is left out, which can move the gradients at and beside Ta. In our tests it moved some heavy elements' by next to nothing, and Bi's in Bi₂Se₃ by over half."], "caution": "Some of these results are doubtful; see the notes after them.", "values": {"sites": {"Ta": {"Vzz_1e21_V_per_m2": 19.0, "asymmetry": 0.0, "isotope": "181Ta", "quadrupole_coupling_size_MHz": 1457, "highest_NQR_line_MHz": 312}, "Ag": {"Vzz_1e21_V_per_m2": 3.06, "asymmetry": 0.0}, "Zn": {"Vzz_1e21_V_per_m2": -1.64, "asymmetry": 0.0, "Vzz_axis": "along c", "isotope": "67Zn", "quadrupole_coupling_size_MHz": 4.83, "highest_NQR_line_MHz": 1.45}}}, "structure": {"cell": {"a": 2.849, "c": 7.699}, "sites": [["Ta", "1a", 0, 0, 0], ["Ag", "1b", 0, 0, 0.5], ["Zn", "2h", 0.5, 0.5, 0.2551]], "relaxed_in": "r²SCAN", "starting_structure": "a calculated one from the Alexandria database"}, "ground_state": {"method": "r²SCAN", "program": "dft", "energy_above_hull_meV_per_atom": 80, "magnetic_order": "none"}, "notes_on_the_results": {"notes": ["At Ta and Ag, a coarser mesh of k-points may change the gradient by up to a quarter, or by 0.04 × 10²¹ V/m² where it is small."]}, "run_times": {"this_property": ["r²SCAN single point with electric field gradients (4 atoms, 15,680 k-points): 16 s on 16 vCPUs (AMD EPYC).", "r²SCAN single point with electric field gradients (4 atoms, 6,174 k-points): 18 s on 4 vCPUs (AMD EPYC).", "Together these used 5.5 vCPU-minutes."]}}